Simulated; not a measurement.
{"formula": "Ba2ScSbO6", "space_group": "Fm-3m", "property": "point defect", "of": {"defect": "La on Ba's site"}, "method": {"name": "r²SCAN supercell at one k-point, searched from several starting structures in PBEsol, relaxed in VASP, given its energies by single points in our DFT code, corrected for its size, and set against HSE06's band edges", "program": "VASP 6.6.1 for the supercells' structures, with our DFT code for their energies, our DFT code for the band edges and the permittivity, and pydefect 0.10.1 for the correction", "known_error": "Twenty donors' levels were 0.15 eV from measured ones on average, but the seven deeper than 0.1 eV were 0.4 off and the worst 1.4; formation energies were 0.5 eV off for Schottky and Frenkel pairs, nearly all in halides, and a like calculation of neutral oxygen vacancies was 0.8 eV off. All those tests but the oxygen vacancies' had VASP's energies for the supercells, and not our DFT code's. The cells weren't relaxed again in our DFT code, which would usually change the energies only slightly."}, "notes": ["Charges from +1 to −1 were calculated, in a supercell of 60 atoms whose images lie 10.1 Å apart. There, at one mean-value k-point, away from Γ, VASP relaxed ten defect structures with PBEsol, and then, with r²SCAN, the best at each charge that the defect held. A relaxation stops, often at its first step in the second functional, once it is predicted to gain under 4 meV more in the first or 8 meV in the second, and that gain is counted. One that runs out of steps may have up to 50 meV left. The size correction (after Kumagai and Oba) uses a static permittivity of 20.", "Where La has a partly filled d or f shell, its levels are less sure, since r²SCAN misplaces such a shell.", "This La has its usual valence at a charge of +1, so at −1 the last electrons may be trapped on the host's atoms beside it. Only the nearest neighbours are listed, so longer bonds may be left out. HSE06 often makes so wide a gap too narrow, by a few tenths of an eV or, in the widest, by over 2 eV, so levels may lie further from one edge or both than is given, and one just inside the true gap may be missed. The edges' error also passes into the formation energies of charged states, and of those with a shallow or localised carrier.", "The remaining notes are on the crystal's structure and ground state.", "The gap in r²SCAN is typically 20 to 30% too narrow, by our tests."], "caution": "Some of these results are doubtful; see the notes after them.", "values": {"host_band_gap_eV": 5.34, "stable_charges": [1], "further_charges_may_be_stable": true, "transition_levels": [], "formation_energy_with_fermi_level_at_valence_band_top_eV": {"+1": -2.67}, "formation_energy_with_fermi_level_in_mid_gap_eV": 0.0, "growth_for_these_energies": {"favours_the_defect": "most", "chemical_potentials_from_elements_at_0_K_eV": {"La": -5.51, "Ba": -4.05}, "in_equilibrium_with": ["elemental Sb", "solid La₃SbO₇ from the Materials Project", "solid LaScO₃ from the Materials Project", "solid La₂ScSbO₇ (structure by analogy)"]}}, "structure": {"cell": {"a": 8.221}, "sites": [["Ba", "8c", 0.25, 0.25, 0.25], ["Sc", "4a", 0, 0, 0], ["Sb", "4b", 0.5, 0.5, 0.5], ["O", "24e", 0.257, 0, 0]], "relaxed_in": "r²SCAN", "starting_structure": "a calculated one from the Materials Cloud three-dimensional crystals database, as copied in the data set Massive Atomic Diversity"}, "ground_state": {"method": "r²SCAN", "program": "our DFT code", "energy_above_hull_meV_per_atom": 0, "magnetic_order": "none"}, "notes_on_the_results": {"notes": ["Aligned by the mean electrostatic potential, HSE06's valence-band top lies 0.79 eV below r²SCAN's, and its conduction-band bottom 0.46 eV above r²SCAN's, whose gap is 4.09 eV with the supercell's settings. These values leave out spin–orbit coupling, which hardly changes the ground state's gap. Unless it is said below, a deep level stays put while those edges move, so its depth changes by that edge's shift.", "The formation energies and levels are from single points in our DFT code with r²SCAN, at the same k-point, on the structures that VASP relaxed: the perfect cell's and the defect's at charges of +1, 0 and −1, and also as the trapped electron distorts it. The elements' energies are our DFT code's too, as the chemical potentials are. The structures, the spins, the orbitals that decide which states count and the relaxation that follows a capture are VASP's. So are r²SCAN's own gap and band edges above.", "At a charge of +1, it has 12 O at 2.78 to 2.82 Å, where Ba had 12 O at 2.91 Å. At a charge of −1, it has 12 O at 2.35 to 3.09 Å, where Ba had 12 O at 2.91 Å.", "The following capture's numbers are only for information, and aren't settled, since the energy of one of its two charges isn't. At a charge of 0 the defect can capture a hole from the valence-band top, which frees 4.47 eV. The atoms then move, by 1.7 amu^½ Å in mass-weighted distance, and give 1.45 eV to phonons, so the emission peaks at 3.02 eV. Of that relaxation, 0.39 eV is the correction for the cell's size, mostly for the ions' polarisation beyond it. The motion and its forces are only those within the cell. By the forces that set off that motion, the phonons' mean energy is 79 meV, and so the Huang–Rhys factor is 18. That makes the band 0.80 eV wide at half its height in the cold, and 0.84 eV at 300 K. The two states' parabolas cross 1.6 eV up, which is the classical barrier to capture without light. Any error in HSE06's gap passes into these energies. This capture is at the level (+1/0), 4.47 eV above the valence-band top and 0.87 eV below the conduction-band bottom. That isn't among the levels above, since the state at a charge of 0 misses being stable by 0.02 eV where it comes nearest. In that state the electron traps itself. 30% of its orbital is on one Sb, with 50% in all on six O nearby. The Sb's 6 bonds to O, of 2.00 Å, lengthen by between 0.09 and 0.13 Å.", "At a charge of −1, but for the move of the conduction-band bottom to HSE06's, electrons are bound hardly more deeply than in the perfect crystal, if at all, and may lie on the host. So that charge isn't counted. Whether a charge more negative than +1 is stable isn't known, since that turns on an energy that this method can't give.", "These numbers aren't settled, and are only for information. With the Fermi level at the valence-band top, the formation energy came out at 1.80 eV at a charge of 0 and 6.24 eV at −1. Counted from the valence-band top, the runs put the level (+1/−1) at 4.46 eV.", "O₂ is taken as no richer than at 1000 K and 1 bar, and all else is at 0 K. With the Fermi level less than 2.67 eV above the valence-band top its energy is below zero, so it would form until it had pushed the Fermi level back."]}, "run_times": {"this_property": ["Our DFT code, HSE06 single point (10 atoms, 4×4×4 k-mesh): 12 s on 16 vCPUs (Intel Xeon).", "Our DFT code, r²SCAN single point with band energies (10 atoms, 5×5×5 k-mesh, bands at 4 k-points): 8 s on 4 vCPUs (Intel Xeon).", "Our DFT code, r²SCAN DFPT Γ-point phonons, permittivity and Born charges with their ground state (10 atoms, 4×4×4 k-mesh, further k-points of its own for the field's response): 37 s on 4 vCPUs (AMD EPYC).", "pydefect, finite-size charge corrections, 15 runs: 2 to 3 s each on 4 vCPUs, summing to 34 s.", "Our DFT code, r²SCAN single point, 5 runs (60 atoms, 1 k-point): from 23 s to 97 s (spin-polarised) on 4 vCPUs (Intel Xeon), summing to 4.3 min.", "Our DFT code, r²SCAN single point with band energies (10 atoms, 5×5×5 k-mesh, bands at 16 k-points): 16 s on 4 vCPUs (Intel Xeon).", "Its runs, timed or not, include those on the perfect crystal, and any on an element, but not those behind its hull of competing phases."]}}